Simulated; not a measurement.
{"formula": "CsTlWS4", "space_group": "P2_1/m", "property": "band gap under pressure", "method": {"name": "r²SCAN+rVV10, from cells of slightly less and more volume with the shape and atoms relaxed, at 0 K", "program": "dft", "known_error": "In our tests of r²SCAN on nine mostly stiff crystals without moments, the gap's dE/d ln V was on average 1.0 eV from the measured one and its dE/dP 7 meV per GPa, though a soft crystal's error per GPa can be many times that."}, "notes": ["The slopes leave out spin–orbit coupling, which can change them.", "The remaining notes are on the crystal's structure and ground state.", "The gap in r²SCAN+rVV10 is typically 20 to 30% too narrow, by our tests."], "caution": "Some of these results are doubtful; see the notes after them.", "structure": {"cell": {"a": 6.467, "b": 6.989, "c": 10.123, "beta": 112.26}, "sites": [["Cs", "2e", 0.0974, 0.25, 0.385], ["Tl", "2e", 0.2934, 0.25, 1.005], ["W", "2e", 0.6671, 0.25, 0.7729], ["S", "2e", 0.818, 0.25, 0.0095], ["S", "2e", 0.9413, 0.25, 0.6955], ["S", "4f", 0.5375, 0.4946, 0.3027]], "relaxed_in": "r²SCAN+rVV10", "starting_structure": "a calculated one from the Alexandria database"}, "values": {"gap_slope_with_pressure_meV_per_GPa": -69.3, "gap_slope_with_log_volume_eV": 1.35, "least_direct_gap_slope_with_log_volume_eV": 0.88, "hydrostatic_bulk_modulus_GPa": 19.5}, "ground_state": {"method": "r²SCAN+rVV10", "program": "dft", "energy_above_hull_meV_per_atom": 0, "band_gap_eV": 2.16, "band_gap_with_spin_orbit_eV": 2.14, "magnetic_order": "none"}, "notes_on_the_results": {"notes": ["With 2% less and more volume (steps of 0.02 in ln V), and the shape and atoms relaxed, the pressure changes by +0.42 and −0.37 GPa, which is a bulk modulus of 19.5 GPa. Each 1% of volume changes a by 0.32%, b by 0.31% and c by 0.42%, and the angles too.", "The r²SCAN+rVV10 gap changes by −27 meV when squeezed and by +27 meV when stretched, so dE/d ln V is 1.35 eV and dE/dP is −69.3 meV per GPa.", "The least direct gap changes by −19 meV when squeezed and by +16 meV when stretched, so its dE/d ln V is 0.88 eV and its dE/dP is −44.9 meV per GPa.", "A slope of under 1 eV in the volume is within the method's error, so even its sign is unsure.", "The remaining notes are on the crystal's structure and ground state.", "The crystal's relaxation moved far from the starting structure."]}, "run_times": {"this_property": ["r²SCAN+rVV10 relaxation in a fixed cell, 7 runs (14 atoms, 90 k-points): from 11 s (1 step) to 31 s (6 steps) on 16 vCPUs (Intel Xeon), summing to 2.7 min.", "r²SCAN+rVV10 single point with band energies, 3 runs (14 atoms, 24 k-points): from 5 s (bands at 38 k-points) to 12 s (bands at 58 k-points) on 16 vCPUs (Intel Xeon), summing to 26 s.", "Together these used 50 vCPU-minutes."]}}